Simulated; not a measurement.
{"formula": "RbTi2(PO4)3", "space_group": "R-3c", "property": "the elastic constants, and the bulk, shear and Young's moduli", "method": {"name": "small strains, starting from the crystal as relaxed in LDA", "program": "our DFT code", "run_in": "LDA", "as_run": ["Our DFT code strained the relaxed crystal, in LDA."], "by_quantity": ["bulk modulus: LDA, Hill's mean"], "in_general": "The cell is strained slightly along each independent direction, its atoms are relaxed, and the elastic constants are read from the stresses, in the ground state's own method and magnetic order. The moduli are Hill's means for a dense polycrystal at 0 K. They say how a perfect crystal gives at first, and nothing of when it yields or breaks. Our DFT code, VASP or ABINIT gives the forces and stresses, and our own scripts fit the constants to them. Outside our DFT code they also relax the atoms, and they correct VASP's stress for its cutoff."}, "notes": ["Our DFT code strained the relaxed crystal, in LDA."], "values": {"bulk_modulus_in_GPa": 129, "shear_modulus_in_GPa": 60, "Young's_modulus_in_GPa": 155}, "structure": {"cell": {"a": 8.285, "c": 23.363}, "sites": [["Rb", "6b", 0, 0, 0], ["Ti", "12c", 0, 0, 0.1502], ["P", "18e", 0.279, 0, 0.25], ["O", "36f", 0.0315, 0.1998, 0.8986], ["O", "36f", 0.064, 0.2108, 0.1988]], "relaxed_in": "LDA", "starting_structure": "a measured one from the Crystallography Open Database"}, "notes_on_the_results": {"notes": ["Elastic constants in GPa (atoms relaxed under strains of about 1%, x along a and y in the plane of a and b): C₁₁ = 176, C₁₂ = 75.9, C₁₃ = 114, C₃₃ = 239, C₄₄ = 85.2, C₁₄ = −14.9.", "A polycrystal, by Hill's mean: bulk modulus 129 GPa, shear modulus 59.5 GPa, Young's modulus 155 GPa, Poisson's ratio 0.30."]}, "run_times": {"this_calculation": ["Our DFT code, LDA relaxation in a fixed cell for the elastic constants, 5 runs (36 atoms, 50 k-points): from 8 s (3 steps) to 32 s (7 steps) on 16 vCPUs, summing to 1.7 min."]}}